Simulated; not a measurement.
{"formula": "UO2(NO3)2·6H2O", "space_group": "Cmc2_1", "property": "orbital make-up of the electronic states", "method": {"name": "r²SCAN+rVV10, with Löwdin's projections of the states", "program": "our DFT code", "known_error": "In our tests on 61 crystals, our DFT code and VASP agreed within 0.05 eV on a centre and 1 point on a share nine times in ten, but another choice of orbitals often changes a share by 10 to 60% of itself, and typically moves a centre by 0.1 eV, or by 0.3 for an early metal's d and 0.7 for a metal's p."}, "notes": ["Our DFT code projects the states on free atoms' orbitals, made orthogonal by Löwdin's method, and our own script averages over energy, so counts and shares are approximate.", "A shell's centre is the mean energy of the middle 80% of its filled states, over all its element's atoms, and its marks are the means around their 10% and 90% points. Its count includes its share of the bonds, so a formally empty shell has one too.", "What a shell has below the lowest energy that is counted, as in the 2s bands of N, O and F, is left out, so its count can be short.", "Energies are from the valence-band top, and states are counted down to −12 eV. A shell may have gaps between its marks, so its centre is a mean and needn't be a level. Weight in a distant band can pull a mark far out, and the centre too.", "In reality the 5f states of U are much changed by spin–orbit coupling and by correlation, which are left out, so their figures are only a rough guide.", "The shares of the highest filled and the lowest empty state are means over any states that are degenerate with them. Those within 0.3 eV can differ, since a flatter band nearby can outweigh that state.", "The rest of the states lies in shells that aren't named, such as most elements' outer s, or in no orbital, as between the atoms. Most metals' empty p shells aren't projected on, so their neighbours' counts and shares take in part of that weight.", "The d shell of U is wide enough to take in part of the neighbours' states, so its weight in the filled states can be too high.", "The remaining notes are on the crystal's structure and ground state.", "Where empty 5f levels set the gap, that in r²SCAN+rVV10 can be far narrower than a hybrid functional's, and we haven't tested it against measurement.", "With spin–orbit coupling a gap in r²SCAN+rVV10 is usually too narrow, so it needn't be nearer the real one than the gap without."], "values": {"filled_shells": {"N 2p": {"electrons_per_atom": 1.8, "centre_eV": -7.43, "lower_mark_eV": -7.9, "upper_mark_eV": -6.7}, "H 1s": {"electrons_per_atom": 0.4, "centre_eV": -6.07, "lower_mark_eV": -7.2, "upper_mark_eV": -3.3}, "U 6d": {"electrons_per_atom": 1.7, "centre_eV": -3.0, "lower_mark_eV": -6.8, "upper_mark_eV": -1.5}, "U 5f": {"electrons_per_atom": 2.6, "centre_eV": -1.24, "lower_mark_eV": -3.3, "upper_mark_eV": -0.1}, "O 2p": {"electrons_per_atom": 4.6, "centre_eV": -2.68, "lower_mark_eV": -7.1, "upper_mark_eV": -0.4}}, "shares_within_0.3_eV_of_the_valence_band_top_percent": {"O 2p": 84, "U 5f": 12, "the rest": 3}, "shares_within_0.3_eV_of_the_conduction_band_bottom_percent": {"U 5f": 97, "O 2p": 2, "the rest": 1}, "shares_of_the_highest_filled_state_percent": {"O 2p": 96, "U 5f": 2, "U 6d": 1, "the rest": 1}, "shares_of_the_lowest_empty_state_percent": {"U 5f": 98, "O 2p": 1}}, "structure": {"cell": {"a": 12.788, "b": 7.8, "c": 11.076}, "sites": [["N", "4a", 0, 0.0106, 0], ["N", "4a", 0, 0.2914, 0.296], ["H", "8b", 0.1309, 0.2923, 0.5802], ["H", "8b", 0.1303, 0.0507, 0.241], ["H", "8b", 0.2005, 0.1006, 0.6933], ["H", "8b", 0.2307, 0.3174, 0.9797], ["H", "8b", 0.2308, 0.4293, 0.8562], ["H", "8b", 0.236, 0.3605, 0.6401], ["U", "4a", 0, 0.3659, 0.9121], ["O", "4a", 0, 0.1416, 0.525], ["O", "4a", 0, 0.1463, 0.2511], ["O", "4a", 0, 0.2742, 0.7659], ["O", "4a", 0, 0.4581, 0.059], ["O", "8b", 0.084, 0.0947, 0.9855], ["O", "8b", 0.0839, 0.3676, 0.3207], ["O", "8b", 0.1862, 0.3749, 0.9185], ["O", "8b", 0.2033, 0.2639, 0.5956], ["O", "8b", 0.2023, 0.0112, 0.2357]], "relaxed_in": "r²SCAN+rVV10", "starting_structure": "a calculated one from the Materials Project"}, "ground_state": {"method": "r²SCAN+rVV10", "program": "our DFT code", "energy_above_hull_meV_per_atom": 0, "magnetic_order": "none"}, "run_times": {"this_property": ["Our DFT code, r²SCAN+rVV10 single point with density of states (58 atoms, 48 k-points, 405-point k-mesh for the density of states): 4.0 min on 16 vCPUs (Intel Xeon)."]}}